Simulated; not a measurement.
{"material": "CuS on AlGaSb₂(001)", "family": "metallic compounds on III–V and II–VI semiconductors", "design": {"semiconductor": "AlGaSb2", "face": "(001)", "contact": "CuS"}, "method": "Our DFT code. The contact is strained by up to 7% to fit the semiconductor's face, in up to eight orientations. For each, the learned potential PET-MAD searches where the two crystals end and how their outer atoms lie. Cells are ranked by its interface energy plus its energy for straining 1 nm of the contact. The lowest four, of those within 0.4 J/m² of the lowest, are relaxed in r²SCAN with PAW at 480 eV. Each alternates semiconductor and contact, with no vacuum and two interfaces, which are searched separately. Unless the face is polar, its barrier is the mean of the two. The electrostatic potential in the semiconductor's middle places the bulk's HSE06 band edges against r²SCAN's Fermi level, and the result is the mean over the cells. A cell's k-mesh is shifted to leave out the zone's centre and its other high-symmetry points, so that r²SCAN's narrow gap holds the Fermi level back less. VASP supplied the edges' small steps from the k-mesh to the true extrema, and the valence edge's rise by spin–orbit coupling.", "check_against_measurements": {"summary": "This method failed its comparison with measurements on such contacts. Against 47 published barriers of cleanly laid contacts on III–V crystals, nearly all pure metals and two on an antimony-covered face, it was 0.30 eV off (root mean square), and 0.19 eV too low on average. The difference between two contacts on one crystal was 0.22 eV off, which is worse than the 0.17 eV of predicting none, though the difference between two semiconductors under one metal did beat that. These compounds, the ordered alloys and interface energies are unchecked. So these values are this method's, and aren't known to be a real contact's.", "properties": {}}, "no_result": "1 of its 1 searches gave no sound cell, as atoms overlapped or sank too deep into the semiconductor, no metal was left, or their runs were lost.", "run_times": ["structure search with the learned potential PET-MAD (114 atoms): 733 s on 16 vCPUs (AMD EPYC)."]}